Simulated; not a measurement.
{"formula": "Ca3SbN", "space_group": "Pm-3m", "property": "Mössbauer parameters", "of": {"nucleus": "121Sb"}, "method": {"name": "r²SCAN", "program": "dft", "known_error": "In our tests its isomer shifts missed 16 measured ones by 0.5 mm/s on average, and its quadrupole couplings missed 83 measured ones of various elements, three of them Sb's, by 10% in the median."}, "notes": ["The parameters are for atoms at rest. Velocities are for the γ ray of 37.13 keV.", "The isomer shift is against InSb, from the density at the nucleus by a straight line that is fitted to the measured shifts of 16 sites. In our tests that line put InSb itself at +0.47 mm/s, and not at zero. How well it ranks similar crystals hasn't been tested.", "The values leave out spin–orbit coupling.", "The remaining notes are on the crystal's structure and ground state.", "With spin–orbit coupling a gap in r²SCAN is usually too narrow, so it needn't be nearer the real one than the gap without."], "caution": "The crystal's structure or ground state is in some doubt; see the notes after the results.", "structure": {"cell": {"a": 4.846}, "sites": [["Ca", "3c", 0, 0.5, 0.5], ["Sb", "1a", 0, 0, 0], ["N", "1b", 0.5, 0.5, 0.5]], "relaxed_in": "r²SCAN", "starting_structure": "a calculated one from the Materials Project"}, "values": {"sites": {"Sb": {"isomer_shift_mm_per_s": 1.84, "quadrupole_coupling_mm_per_s": 0}}}, "ground_state": {"method": "r²SCAN", "program": "dft", "energy_above_hull_meV_per_atom": 0, "magnetic_order": "none"}, "notes_on_the_results": {"notes": ["By Löwdin's projections, Sb's valence shell holds 1.55 s and 4.22 p electrons. These counts move charge from anions to cations, so they compare only between sites with like neighbours, and to about 0.03 electron. In a few test crystals an s electron was worth about −19 mm/s of shift, and a p electron +1.", "The remaining notes are on the crystal's structure and ground state.", "Learned potentials relaxed some other structures of this formula and put them higher, and DFT didn't calculate them, so one may still be lower.", "Without spin–orbit coupling, a narrow gap in r²SCAN of a compound of Sb, Te, Hg or Tl can be too wide as well as too narrow."]}, "run_times": {"this_property": ["r²SCAN single point with electric field gradients (5 atoms, 500 k-points): 5 s on 4 vCPUs (AMD EPYC).", "r²SCAN single point (5 atoms, 500 k-points): 4 s on 4 vCPUs (AMD EPYC).", "Together these used 36 vCPU-seconds."]}}